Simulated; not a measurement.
{"formula": "MnAs2O4", "space_group": "P4_2/mbc", "property": "effective masses", "method": {"name": "r²SCAN+U without spin–orbit coupling or phonons, as the bare bands' conductivity masses, averaged over each edge's carriers at 300 K", "program": "The DFT code and BoltzTraP2 26.3.1"}, "notes": ["A carrier's mass is the harmonic mean over directions.", "The distance to the next band is the least at one k-point, among the states within 0.1 eV of the edge.", "The moments are held in their order, which a real crystal may have lost at 300 K. Another order, even of nearly the same energy, can halve or double a heavy mass.", "Values are capped at 50 mₑ. A heavier mass is only rough, and the interpolation's noise can make it far too light.", "These masses can depend strongly on the U, and with the same U two codes differed by a quarter in one of our tests. Real carriers in such a crystal may hop as small polarons, which are left out.", "The remaining notes are on the crystal's structure and ground state.", "In our tests on oxides, the gap in r²SCAN with a U missed measured ones by 0.5 eV on average, and was about as often too wide as too narrow.", "r²SCAN+U can choose the wrong magnetic order, or give one to a crystal that really has none."], "caution": "Some of these results are doubtful; see the notes after them.", "structure": {"cell": {"a": 8.632, "c": 5.705}, "sites": [["Mn", "4d", 0, 0.5, 0.25], ["As", "8h", 0.1752, 0.1909, 0], ["O", "8g", 0.1851, 0.6851, 0.25], ["O", "8h", 0.1423, 0.3884, 0]], "relaxed_in": "r²SCAN+U (U = 1.7 eV on Mn)", "starting_structure": "a calculated one from the Materials Project"}, "values": {"electron_mass_mₑ": 1.1, "electron_masses_by_direction_mₑ": {"in the ab plane": 1.3, "along c": 0.79}, "electron_density_of_states_mass_mₑ": 1.1, "effective_density_of_conduction_states_at_300_K_per_cm3": 2.8e+19, "conduction_bottom_at": "Γ", "distance_to_the_next_conduction_band_of_its_spin_eV": 0.21, "hole_mass_mₑ": 5.9, "hole_masses_by_direction_mₑ": {"in the ab plane": "over 50", "along c": 2.0}, "hole_density_of_states_mass_mₑ": 15, "effective_density_of_valence_states_at_300_K_per_cm3": 1.5e+21, "valence_top_at": "M", "distance_to_the_next_valence_band_of_its_spin_eV": 0.0}, "ground_state": {"method": "r²SCAN+U", "program": "dft", "energy_above_hull_meV_per_atom": 18, "magnetic_order": "antiferromagnetic"}, "notes_on_the_results": {"notes": ["The valence band comes within 0.02 eV of its top at Γ too.", "Holes, whose edge lies at M: 620 mₑ in the ab plane and 1.97 along c, with a harmonic mean of 5.88. Their band comes within 0.02 eV of that edge at Γ, where the gap counts as direct. Their density-of-states mass, with all bands and valleys, is 15.3 mₑ. Two bands of one spin meet at the edge, to within 5 meV.", "The remaining notes are on the crystal's structure and ground state.", "The crystal lies 18 meV per atom above another structure of this formula, one from our own calculations in space group C2."], "on_the_method": {"known_error": "We have no test on magnets or on bands as narrow as its holes', whose masses depend strongly on the functional and the U, and whose real carriers often hop as small polarons."}}, "run_times": {"this_property": ["r²SCAN+U single point with band energies, 6 runs (28 atoms, 90 k-points, spin-polarised): from 18 s (bands at 1 k-point) to 3.7 min (bands at 320 k-points) on 16 vCPUs, summing to 11 min.", "BoltzTraP2, band interpolation and Boltzmann transport (28 atoms, 12 bands, 138 irreducible k-points): 3 s on 4 vCPUs (AMD EPYC).", "Together these used 2.8 vCPU-hours."]}}